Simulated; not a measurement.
{"formula": "HfZr3O8", "space_group": "P1", "property": "point defect", "of": {"defect": "Zr on Hf's site"}, "method": {"name": "r²SCAN supercell at one k-point, searched from several starting structures in PBEsol, relaxed in VASP, given its energies by single points in our DFT code, corrected for its size, and set against HSE06's band edges, with VASP's changes of energy in a larger supercell of 192 atoms", "program": "VASP 6.6.1 for the supercells' structures, with our DFT code for their energies, our DFT code for the band edges and the permittivity, and pydefect 0.10.1 for the correction", "known_error": "This sort of defect wasn't checked systematically, but donors' levels deeper than 0.1 eV were 0.4 eV from measured ones on average, and anion vacancies' 0.6 eV; formation energies were 0.5 eV off for Schottky and Frenkel pairs, nearly all in halides, and a like calculation of neutral oxygen vacancies was 0.8 eV off; those tests had no larger supercell. All those tests but the oxygen vacancies' had VASP's energies for the supercells, and not our DFT code's. The cells weren't relaxed again in our DFT code, which would usually change the energies only slightly."}, "notes": ["Charges from +2 to −2 were calculated, in a supercell of 96 atoms whose images lie 10.6 Å apart. There, at one mean-value k-point, away from Γ, VASP relaxed 42 defect structures with PBEsol, and then, with r²SCAN, the best at each charge that the defect held. A relaxation stops, often at its first step in the second functional, once it is predicted to gain under 4 meV more in the first or 8 meV in the second, and that gain is counted. One that runs out of steps may have up to 50 meV left. The size correction (after Kumagai and Oba) uses a static permittivity of 21 to 27 by axis.", "Where Zr has a partly filled d or f shell, its levels are less sure, since r²SCAN misplaces such a shell.", "The remaining notes are on the crystal's structure and ground state.", "The gap in r²SCAN is typically 20 to 30% too narrow, by our tests."], "caution": "Some of these results are doubtful; see the notes after them.", "structure": {"cell": {"a": 5.062, "b": 5.088, "c": 5.276, "alpha": 89.92, "beta": 89.98, "gamma": 89.85}, "sites": [["Hf", "1a", 0, 0, 0], ["Zr", "1a", 0.0015, 0.4996, 0.5627], ["Zr", "1a", 0.534, 0.9992, 0.501], ["Zr", "1a", 0.5339, 0.4999, 0.0624], ["O", "1a", 0.1996, 0.8585, 0.6688], ["O", "1a", 0.2, 0.3551, 0.8999], ["O", "1a", 0.3337, 0.8597, 0.1672], ["O", "1a", 0.3392, 0.361, 0.4006], ["O", "1a", 0.732, 0.7508, 0.8025], ["O", "1a", 0.7329, 0.2495, 0.7626], ["O", "1a", 0.8059, 0.7519, 0.3005], ["O", "1a", 0.807, 0.2502, 0.261]], "relaxed_in": "r²SCAN", "starting_structure": "an ordered model of a disordered alloy, made by putting other elements into a structure from the Materials Project or the Crystallography Open Database and relaxing it with the learned potential PET-OMat"}, "values": {"host_band_gap_eV": 5.54, "stable_charges": [2, 0], "further_charges_may_be_stable": true, "transition_levels": [{"charges": "+2/0", "above_valence_band_eV": 0.56, "below_conduction_band_eV": 4.98}], "formation_energy_with_fermi_level_at_valence_band_top_eV": {"+2": -1.13, "0": -0.01}, "formation_energy_with_fermi_level_in_mid_gap_eV": -0.01, "growth_for_these_energies": {"favours_the_defect": "most", "chemical_potentials_from_elements_at_0_K_eV": {"Zr": -0.4, "Hf": -0.57}, "in_equilibrium_with": ["the phases into which the crystal would decompose, in its place", "solid ZrO₂ from the Materials Project"]}}, "ground_state": {"method": "r²SCAN", "program": "our DFT code", "energy_above_hull_meV_per_atom": 18, "magnetic_order": "none"}, "notes_on_the_results": {"notes": ["Aligned by the mean electrostatic potential, HSE06's valence-band top lies 0.73 eV below r²SCAN's, and its conduction-band bottom 0.39 eV above r²SCAN's, whose gap is 4.42 eV with the supercell's settings. These values leave out spin–orbit coupling, which hardly changes the ground state's gap. Unless it is said below, a deep level stays put while those edges move, so its depth changes by that edge's shift.", "The formation energies and levels are from single points in our DFT code with r²SCAN, at the same k-point, on the structures that VASP relaxed: the perfect cell's and the defect's at charges of +2 and 0, and also as the trapped hole distorts it. The elements' energies are our DFT code's too, as the chemical potentials are. The structures, the spins, the orbitals that decide which states count, the changes in the larger supercell and the relaxation that follows a capture are VASP's. So are r²SCAN's own gap and band edges above, and the energy by which the perfect crystal traps a carrier, which therefore compares only roughly with the energies here.", "With r²SCAN, VASP also relaxed the states that are stable or nearly so in a larger supercell, of 192 atoms whose images lie 14.3 Å apart, and corrected them likewise. That changed their energies by +0.03 eV at +2, +0.02 eV at +1 with the hole trapped and 0.00 eV at 0. The results include those changes, while the structures, the relaxation that follows a capture and any other state's energy are the first cell's. Counting from the valence-band top, the first cell alone gave (+2/0) at 0.57 eV.", "The level (+2/0) takes more than one electron at once, but there the charge +1 lies 0.07 eV higher with its hole self-trapped (and its self-interaction taken out), so near that a negative U isn't shown.", "At a charge of 0, it has 7 O at 2.04 to 2.26 Å, where Hf had 7 O at 2.03 to 2.25 Å. At a charge of +2, it has 7 O at 2.01 to 2.28 Å, where Hf had 7 O at 2.03 to 2.25 Å, and lies 0.3 Å off the site, and one O atom has moved 0.9 Å off its site.", "These energies put the crystal 18 meV per atom above its competing phases of other formulas, which is within the functional's error, so it is taken as level with them, which narrows the chemical potentials' range or fixes them.", "The following capture's numbers are only for information, and aren't settled, since one of its two states is never stable. At a charge of +1 the defect can capture an electron from the conduction-band bottom, which frees 5.05 eV. The atoms then move, by 2.1 amu^½ Å in mass-weighted distance, and give 0.97 eV to phonons, so the emission peaks at 4.08 eV. Of that relaxation, 0.29 eV is the correction for the cell's size, mostly for the ions' polarisation beyond it. The motion and its forces are only those within the cell. By the forces that set off that motion, the phonons' mean energy is 54 meV, and so the Huang–Rhys factor is 18. That makes the band 0.54 eV wide at half its height in the cold, and 0.61 eV at 300 K. The two states' parabolas cross 4.3 eV up, which is the classical barrier to capture without light. Any error in HSE06's gap passes into these energies. This capture is at the level (+1/0), 0.49 eV above the valence-band top and 5.05 eV below the conduction-band bottom. That isn't among the levels above, since the state at a charge of +1 misses being stable by 0.07 eV where it comes nearest. In that state the hole traps itself. 63% of its orbital is on one O, with 18% in all on two more O nearby. The first O's 3 bonds to Zr, of 2.04 to 2.17 Å, lengthen by 0.10 Å.", "With the Fermi level at the valence-band top, the formation energy is −0.51 eV at a charge of +1. By these runs that charge is never stable.", "O₂ is taken as no richer than at 1000 K and 1 bar, and all else is at 0 K. With the Fermi level less than 0.57 eV above the valence-band top its energy is below zero, so it would form until it had pushed the Fermi level back. When neutral it costs about nothing, so it mixes freely with the host.", "The level (+2/0) lies inside r²SCAN's own valence band, and would leave the gap if it moved with that edge to HSE06's. By this method, the last hole at a charge of +2 is bound hardly more deeply, if at all, than one that traps itself in the perfect crystal, which gains 0.47 eV with its self-interaction avoided. So it may belong or pass to the host, and that charge may not be stable. An electron that might trap itself beside it wasn't sought. This Zr has no valence electron left to give once the defect's charge is 0, so at +2 the further holes are on the host's atoms, some of which may have formed a new bond. Only the nearest neighbours are listed, so longer bonds may be left out. HSE06 often makes so wide a gap too narrow, by a few tenths of an eV or, in the widest, by over 2 eV, so levels may lie further from one edge or both than is given, and one just inside the true gap may be missed. The edges' error also passes into the formation energies of charged states, and of those with a shallow or localised carrier."]}, "run_times": {"this_property": ["Our DFT code, r²SCAN single point, 5 runs: from 7 s (12 atoms, 72 k-points) to 73 s (96 atoms, 1 k-point) on 4 vCPUs, summing to 3.9 min.", "Our DFT code, HSE06 single point with band energies (12 atoms, 36 k-points, bands at 8 k-points): 76 s on 16 vCPUs (AMD EPYC).", "Our DFT code, r²SCAN single point with band energies, 2 runs (12 atoms, 128 k-points): 14 s (bands at 4 k-points) and 37 s (bands at 18 k-points) on 4 vCPUs (Intel Xeon).", "Our DFT code, r²SCAN DFPT Γ-point phonons, permittivity and Born charges with their ground state (12 atoms, 72 k-points, further k-points of its own for the field's response): 3.4 min on 4 vCPUs (Intel Xeon Platinum 8259CL).", "pydefect, finite-size charge corrections, 49 runs: 1 to 4 s each on 4 vCPUs, summing to 2.0 min.", "Its runs, timed or not, include those on the perfect crystal, and any on an element, but not those behind its hull of competing phases."]}}